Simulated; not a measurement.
{"series": "CH3NCH* → CH3N* + CH* on CoSi₂(111)", "what_changes": "the layer that covers the face", "about": "These values are gathered from the members' own records, and the series may have further members that aren't given here. A pair of members is compared in the methods that have both. The methods disagree on it if two put it in opposite orders, each by more than any stated margin, and it's otherwise too close to tell if one is within that margin. Signs are counted likewise. A percentage is null where the mean size is within the margin. Agreement between methods doesn't show that they're right.", "quantities": [{"quantity": "the top above the reactants, in eV", "methods_and_checks": ["Plane-wave PAW DFT. rev-vdW-DF2 made the structures and vibrations, from starts that learned potentials proposed, and r²SCAN+rVV10, optB88-vdW and RPBE are single points on those structures. optB88-vdW is close kin to rev-vdW-DF2, so their agreement shows little. RPBE has no dispersion, so it binds large fragments too weakly, to the slab and to each other. A star marks what is adsorbed. Energies are electronic, with no zero-point energy unless they say so. PET-MAD ran with D3 dispersion. A covered cell keeps its whole layer, and no barrier to getting through that is counted. Against 15 barriers of small molecules on Ru, Rh, Ir and NiAl, derived from measurements (three are those of functionals that match molecular beams, one of them RPBE), the mean absolute error was 0.41 eV (46% of the mean size) in rev-vdW-DF2, 0.50 (55%) in r²SCAN+rVV10, 0.35 (39%) in optB88-vdW and 0.16 (18%) in RPBE. On average rev-vdW-DF2 put the 7 from the gas 0.56 eV (77%) too low, the 5 splittings on the surface 0.29 eV (31%) too low and the 3 recombinations 0.28 eV (22%) too high. In rev-vdW-DF2, 29 differences between them of over 0.2 eV (0.87 on average) were 58% off, and 86% had the right sign. So rev-vdW-DF2 missed our pass mark (0.2 eV and 25%, with differences under 50% off and 85% right in sign). RPBE met it. Trends between faces are barely tested. No measured case had a halogen, a precursor or a large ligand, or was on Mo or a silicide. That check is of clean faces. Among spectators only two values were checked, water's binding among O on Ru and CO's barrier to burning among O on Rh (with 0.44 of a layer, against the measured 0.5), and the mean absolute error was 0.18 eV (20% of the mean size) in rev-vdW-DF2, 0.33 (37%) in r²SCAN+rVV10, 0.18 (21%) in optB88-vdW and 0.27 (30%) in RPBE. These are too few for a pass."], "members": [{"member": "none", "rev-vdW-DF2": 1.47, "r²SCAN+rVV10": 1.58, "optB88-vdW": 1.43, "RPBE": 1.59}, {"member": "Si*, 15 in the cell, or 13.5 a nm²", "note": "Its own record lists doubts.", "rev-vdW-DF2": 1.22, "r²SCAN+rVV10": 1.26, "optB88-vdW": 1.2, "RPBE": 1.27}], "agreement": {"margin": 0.05, "all methods but RPBE": {"on_each_member's_sign": {"agree": 2, "disagree": 0}, "on_each_pair's_order": {"agree": 1, "disagree": 0}}, "all methods": {"on_each_member's_sign": {"agree": 2, "disagree": 0}, "on_each_pair's_order": {"agree": 1, "disagree": 0}}, "r²SCAN+rVV10 against rev-vdW-DF2": {"on_each_member's_sign": {"agree": 2, "disagree": 0}, "on_each_pair's_order": {"agree": 1, "disagree": 0}, "mean_difference": 0.075, "mean_absolute_difference_as_percent_of_the_mean_size": 5.6, "mean_absolute_difference_in_changes_between_members_as_percent_of_their_mean_size": 28.0}, "optB88-vdW against rev-vdW-DF2": {"on_each_member's_sign": {"agree": 2, "disagree": 0}, "on_each_pair's_order": {"agree": 1, "disagree": 0}, "mean_difference": -0.03, "mean_absolute_difference_as_percent_of_the_mean_size": 2.2, "mean_absolute_difference_in_changes_between_members_as_percent_of_their_mean_size": 8.0}, "RPBE against rev-vdW-DF2": {"on_each_member's_sign": {"agree": 2, "disagree": 0}, "on_each_pair's_order": {"agree": 1, "disagree": 0}, "mean_difference": 0.085, "mean_absolute_difference_as_percent_of_the_mean_size": 6.3, "mean_absolute_difference_in_changes_between_members_as_percent_of_their_mean_size": 28.0}}}]}